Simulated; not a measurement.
{"what": "The passage of one Cr atom through graphene with a single C vacancy whose 3 rim atoms are replaced by N.", "series": ["Metals through graphene with a single C vacancy whose 3 rim atoms are replaced by N (the metal changes)", "Cr through openings in graphene (the opening changes)"], "method": "Plane-wave PAW DFT in our DFT code, with a smooth cutoff about 510 eV, Gaussian smearing of 0.05 eV, a dipole correction and a search for lower electronic states at each minimum and top. Structures, and every value that names no other method, are from r²SCAN+rVV10 on a shifted 2×2 k-mesh, at its own lattice constant. The values of HSE06+rVV10, rev-vdW-DF2, RPBE are single points at those structures, and not their own minima or saddles. HSE06's rVV10 has our DFT code's own fitted damping. RPBE has no dispersion. Each value under energies includes the change that r²SCAN+rVV10 gave on a shifted 4×4 k-mesh. The periodic cell is neutral, with one guest, and the sheet free-standing, with no substrate, metal film or field. Energies are static, with no zero-point or thermal terms, and with collinear spin and no spin–orbit coupling.", "search": "The learned potential PET-MAD-S 1.6 proposed the structures: it dropped the atom on up to ten spots of each face (or of one, where they're alike) and put it at 16 random places in the sheet, all within 2.3 Å of the defect's middle, and relaxed 15 ways through, of which 1 had its minima relaxed in DFT. The minima and tops given here were then relaxed in r²SCAN+rVV10, with every atom free and the cell fixed, the tops by a climbing elastic band. The atom was also dropped into the widest channel in r²SCAN+rVV10 itself. The path is the lowest over all those hops, which may be joined through copies by symmetry. Hops that looked far lower than the highest weren't climbed. No path was tried on which the atom stays behind in place of one of the sheet's, so a lower route may exist.", "lab_check": "The barriers are unchecked, as we found no measured one for a metal's passage through a known opening. Against related measurements, mostly on supported sheets or bulk crystals, r²SCAN+rVV10 missed two of our marks. Taking a top under the free atom's energy plus 0.3 eV as passable, it gave 4 of 5 reported outcomes (3 of them inferred with DFT's help), but not the only one that was blocked, Au at bilayer silica. For K on graphene it gave a binding 46% (0.46 eV) stronger, and a height just over 7% lower, than those on graphite, against marks of 25% and 7%. It met our marks on 6 bond lengths in graphene's holes (1.2% off on average; 4 are EXAFS fits of N-doped carbon powders) and on adatoms' sites and magnetism (5 of 6 right, but not Co's site).", "known_errors": "The search can miss a lower path or minimum. A second one, with other random starts and twice the effort, moved 5 of 58 random cases' barriers by over 0.1 eV: one down by 0.4 eV (53%), and four up by 8 to 14%. Another learned potential led DFT to a barrier over 0.1 eV lower in 2 of 27 (by 4 to 5%), and to such a deeper minimum in 1 of 28 (by 7% of its binding). Cells about twice as large moved 10 barriers by 0.05 eV on average (1.5% of their mean, but 45% of the smallest), and their binding energies by up to 7%, though the cases that depend most on the k-mesh weren't among them. In 4 cases VASP, on the same structures, differed by up to 0.02 eV in the barrier (at most 8%) and up to 0.13 eV in the binding energy (29% of that one).", "definitions": "A minimum counts if the guest has pulled none of the sheet's atoms from its place and lies within 3.1 Å of the defect's axis, or else only where no other was found. A landing is the lowest such one that an atom dropped from that side relaxed into, which can lie within the sheet, or at which the proposed paths stopped at over 0.5 Å from the middle on that side, if the way from there has the same top. A barrier is the path's top over that landing, so it leaves out the energy to get away again afterwards. The binding energy is the free atom's and the empty sheet's, less that of the deepest minimum that counts, which needn't lie on the path. A height is over the sheet's middle plane, as that lies about the atom. The solid metal is antiferromagnetic bcc Cr.", "doubts": ["Some of these results are doubtful; see the notes after them."], "empty_sheet": {"cell": "N3C68", "unstrained_lattice_constant_A": 2.455, "faces_are_alike": true, "widest_straight_channel_radius_to_the_nuclei_A": 1.5, "buckling_A": 0.37, "cell_moment_muB": {"r²SCAN+rVV10": 1.0, "HSE06+rVV10": 1.0, "rev-vdW-DF2": 0.68, "RPBE": 0.87}, "work_function_of_the_upper_face_eV": 4.62, "about": "This is the lowest form that was found from starts near the plain cut. One whose atoms have hopped to other sites could be lower.", "largest_move_as_the_opening_relaxed_A": 0.21}, "free_atom_moment_muB": {"r²SCAN+rVV10": 6.0, "HSE06+rVV10": 6.0, "rev-vdW-DF2": 6.0, "RPBE": 6.0}, "outcome": "In r²SCAN+rVV10 the opening holds the atom 3.4 eV more tightly than the perfect sheet does, so getting away costs more than passing.", "energies": {"barrier_from_above_eV": {"r²SCAN+rVV10": 1.95, "HSE06+rVV10": 2.07, "rev-vdW-DF2": 1.79, "RPBE": 1.87}, "binding_energy_eV": {"r²SCAN+rVV10": 3.85, "HSE06+rVV10": 3.72, "rev-vdW-DF2": 3.94, "RPBE": 3.16}, "top_over_the_free_atom_eV": {"r²SCAN+rVV10": -1.91, "HSE06+rVV10": -1.65, "rev-vdW-DF2": -2.15, "RPBE": -1.3}, "deepest_minimum_over_the_solid_metal_eV": {"r²SCAN+rVV10": -0.11}, "top_over_the_solid_metal_eV": {"r²SCAN+rVV10": 1.84}, "deepest_minimum_over_an_adatom_on_the_perfect_sheet_eV": {"r²SCAN+rVV10": -3.44, "HSE06+rVV10": -3.46, "rev-vdW-DF2": -3.53, "RPBE": -3.21}, "top_over_an_adatom_on_the_perfect_sheet_eV": {"r²SCAN+rVV10": -1.49, "HSE06+rVV10": -1.39, "rev-vdW-DF2": -1.74, "RPBE": -1.34}}, "agreement": {"barrier_from_above": "The 4 functionals span 0.28 eV (14% of r²SCAN+rVV10's value), and agree on the sign.", "binding_energy": "The 4 functionals span 0.78 eV (20% of r²SCAN+rVV10's value), and agree on the sign.", "top_over_the_free_atom": "The 4 functionals span 0.85 eV (45% of r²SCAN+rVV10's value), and agree on the sign."}, "rates": {"about": "log₁₀ of the passages a second of an atom at the upper landing, by Arrhenius's law with an assumed, and not calculated, attempt frequency of 10¹³ per second. It leaves out getting away on the far side, and the atom's leaving by easier ways.", "at_100_C": {"r²SCAN+rVV10": -13.3, "HSE06+rVV10": -15.0, "rev-vdW-DF2": -11.2, "RPBE": -12.3, "spread_in_decades": 3.8}, "at_400_C": {"r²SCAN+rVV10": -1.6, "HSE06+rVV10": -2.5, "rev-vdW-DF2": -0.4, "RPBE": -1.0, "spread_in_decades": 2.1}}, "landing_from_above": {"height_A": 1.3, "nearest_neighbours_A": {"N": [1.91, 1.91, 2.01]}, "guest_hirshfeld_moment_muB": 3.66, "guest_bader_charge_e": 1.22, "largest_move_of_a_sheet_atom_A": 0.41, "cell_moment_muB": {"r²SCAN+rVV10": 4.0, "HSE06+rVV10": 4.0, "rev-vdW-DF2": 4.05, "RPBE": 4.01}, "work_function_of_the_upper_face_eV": 3.31}, "top_of_the_path": {"height_A": -0.0, "nearest_neighbours_A": {"N": [1.8, 1.8, 1.84], "C": [2.29, 2.3]}, "guest_hirshfeld_moment_muB": 3.2, "guest_bader_charge_e": 1.36, "largest_move_of_a_sheet_atom_A": 1.1, "cell_moment_muB": {"r²SCAN+rVV10": 3.0, "HSE06+rVV10": 3.0, "rev-vdW-DF2": 3.0, "RPBE": 3.0}, "about_the_moments": "On the finer k-mesh r²SCAN+rVV10 gives the cell 3.25 μB, so these moments, and the splitting of any levels, come partly from the coarser one.", "work_function_of_the_upper_face_eV": 3.95, "energy_of_bending_the_sheet_alone_eV": 2.28}, "path": {"about": "From above to below, in r²SCAN+rVV10, without the finer mesh. Energies count from the landing from above, and the images' include the smearing's entropy.", "steps": [{"minimum_eV": 0.0, "height_A": 1.3, "nearest_neighbours_A": {"N": [1.91, 1.91, 2.01]}}, {"hop": "climbed", "top_eV": 1.91, "images_height_A": [1.3, 1.18, 0.95, -0.0, -1.08, -1.3], "images_eV": [0.0, 0.07, 0.3, 1.91, 0.17, 0.0], "images_cell_moment_muB": [4.0, 4.0, 3.0, 3.0, 4.0, 4.0]}, {"minimum_eV": 0.0, "height_A": -1.3, "nearest_neighbours_A": {"N": [1.91, 1.91, 2.01]}}], "crosses_this_far_from_the_axis_A": 0.3}, "structures": {"about": "Cartesian positions in Å, from r²SCAN+rVV10, of the guest and of 24 of the sheet's atoms about its way.", "cell": [[14.728, 0.0, 0.0], [-7.364, 12.755, 0.0], [0.0, 0.0, 14.0]], "empty": ["N 1.30 -0.75 -0.04", "C -1.17 2.14 -0.05", "N -0.01 1.50 -0.17", "C -1.22 3.56 -0.01", "C 1.27 -2.08 0.02", "C 2.47 -2.84 0.02", "C 2.44 -0.06 -0.05", "C 3.70 -0.72 -0.03", "C 1.16 2.13 -0.10", "C 2.41 1.39 -0.09", "C 0.00 4.27 -0.02", "C 1.22 3.56 -0.03", "C 3.70 -2.13 0.00", "C 3.64 2.10 -0.06", "C -3.69 -0.72 0.01", "C -3.69 -2.13 0.02", "C -2.47 -2.83 0.03", "C -2.44 -0.05 0.07", "N -1.30 -0.74 0.20", "C -3.65 2.10 0.01", "C -2.41 1.39 0.01", "C 0.00 -4.20 0.05", "C -1.26 -2.08 0.10", "C 0.00 -2.78 0.07"], "landing_from_above": ["Cr 0.00 -0.02 1.49", "N 1.34 -0.78 0.37", "C -1.20 2.17 0.11", "N 0.00 1.54 0.23", "C -1.23 3.57 -0.01", "C 1.27 -2.13 0.20", "C 2.47 -2.85 0.04", "C 2.47 -0.04 0.18", "C 3.70 -0.72 0.05", "C 1.20 2.17 0.11", "C 2.42 1.40 0.14", "C 0.00 4.27 -0.05", "C 1.23 3.57 -0.01", "C 3.69 -2.13 0.01", "C 3.66 2.11 0.04", "C -3.70 -0.72 0.04", "C -3.69 -2.13 0.01", "C -2.47 -2.85 0.04", "C -2.47 -0.04 0.18", "N -1.34 -0.78 0.37", "C -3.66 2.11 0.04", "C -2.42 1.40 0.13", "C 0.00 -4.23 0.06", "C -1.27 -2.13 0.20", "C 0.00 -2.81 0.18"], "top_of_the_path": ["Cr -0.01 -0.28 -0.01", "N 1.47 -0.83 0.84", "C -1.20 2.16 -0.21", "N 0.00 1.56 0.00", "C -1.23 3.56 -0.13", "C 1.31 -2.13 0.33", "C 2.49 -2.86 0.20", "C 2.54 -0.04 0.54", "C 3.75 -0.72 0.33", "C 1.20 2.16 0.20", "C 2.44 1.39 0.38", "C 0.00 4.26 0.00", "C 1.23 3.56 0.13", "C 3.72 -2.14 0.26", "C 3.67 2.12 0.28", "C -3.75 -0.72 -0.34", "C -3.73 -2.14 -0.27", "C -2.50 -2.86 -0.21", "C -2.54 -0.04 -0.55", "N -1.48 -0.84 -0.89", "C -3.67 2.12 -0.28", "C -2.44 1.39 -0.39", "C 0.00 -4.20 0.00", "C -1.31 -2.14 -0.36", "C 0.00 -2.74 -0.01"]}, "notes_on_the_results": {"doubts": ["The program couldn't confirm that the top is a first-order saddle."]}, "run_times": ["relaxation with r²SCAN+rVV10 in our DFT code (2 atoms): 4 s on 8 vCPUs (AMD EPYC).", "starting structures, relaxed by the learned potential PET-MAD-S 1.6 (71 atoms): 63 s on 4 vCPUs (AMD EPYC).", "r²SCAN+rVV10 relaxations in our DFT code, with searches for lower electronic states, 7 runs (71 to 72 atoms): 146 to 580 s each on 16 vCPUs (AMD EPYC).", "a search for resting places and paths, by the learned potential PET-MAD-S 1.6 (72 atoms): 832 s on 8 vCPUs (AMD EPYC).", "r²SCAN+rVV10 climbing elastic band in our DFT code, with a search for lower electronic states at its top (72 atoms): 1,349 s on 16 vCPUs (AMD EPYC).", "single points in our DFT code, with searches for lower electronic states, by r²SCAN+rVV10, rev-vdW-DF2, RPBE, 4 runs (1 to 72 atoms): 37 to 466 s each on 16 vCPUs (AMD EPYC).", "HSE06+rVV10 single point in our DFT code, started from r²SCAN+rVV10's, with searches for lower electronic states, 3 runs (71 to 72 atoms): 27 to 43 s each on one H200.", "single points in our DFT code, with searches for lower electronic states, by r²SCAN+rVV10 (71 atoms): 122 s on 16 vCPUs (AMD EPYC).", "HSE06+rVV10 single point in our DFT code, started from r²SCAN+rVV10's, with searches for lower electronic states (1 atoms): 13 s on one H100.", "r²SCAN+rVV10 relaxation of the solid metal in our DFT code (2 atoms): 12 s on 8 vCPUs (AMD EPYC)."]}